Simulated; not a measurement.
{"formula": "Rb3CeF6", "space_group": "Fm-3m", "property": "a calculation that gave no result", "of": {"calculation": "the electrons' response", "settings": {"functional": "hse06"}}, "method": {"name": "the electrons' response in HSE06, for the crystal as relaxed in r²SCAN+U (U = 1 eV on Ce)", "program": "dft"}, "notes": ["The remaining notes are on the crystal's structure and ground state.", "A real form can lie above another if it is made at high pressure or temperature. DFT can also misrank two forms, as r²SCAN puts rutile above anatase, and hcp Co above bcc.", "In our tests on UO₂, CeO₂ and CeF₃, the gap in r²SCAN+U was about 1 to 3 eV too narrow (against the measured gaps in Chen and Kaltsoyannis, J. Phys. Chem. C 126, 11426, 2022; Lukens et al., Chemical Science, 2023; and Itoh et al., Journal of Luminescence, 2009).", "r²SCAN+U can choose the wrong magnetic order, or give one to a crystal that really has none."], "caution": "The crystal's structure or ground state is in some doubt; see the notes after the results.", "structure": {"cell": {"a": 9.819}, "sites": [["Rb", "4a", 0, 0, 0], ["Rb", "8c", 0.25, 0.25, 0.25], ["Ce", "4b", 0.5, 0.5, 0.5], ["F", "24e", 0.2679, 0, 0]], "relaxed_in": "r²SCAN+U (U = 1 eV on Ce)", "starting_structure": "a calculated one from the Materials Project"}, "ground_state": {"method": "r²SCAN+U", "program": "dft", "energy_above_hull_meV_per_atom": 106, "magnetic_order": "ferromagnetic", "kind_of_order_is_decided_in_this_method": false}, "notes_on_the_results": {"notes": ["The hybrid's run starts from a semilocal one with whole bands filled, and that did not reach self-consistency, as can happen where it has no gap.", "The remaining notes are on the crystal's structure and ground state.", "Another structure of this formula, one from Alexandria in space group P2_1/c, lies 80 meV per atom below the crystal.", "The magnetic order is undecided, since the lowest states are too close to rank with confidence."]}, "run_times": {"this_calculation": ["HSE06 single point (10 atoms, 4×4×4 k-mesh, spin-polarised): 77 s on 16 vCPUs (Intel Xeon).", "HSE06 DFPT permittivity and Born charges with their ground state, with its SCF unconverged, 2 runs (10 atoms, 4×4×4 k-mesh, spin-polarised): 24 s each on 32 vCPUs (Intel Xeon).", "Together these used 46 vCPU-minutes."]}}